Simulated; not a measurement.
{"formula": "YTaPd6", "space_group": "P4/mmm", "property": "optical response and colour of a metal", "method": {"name": "r²SCAN", "program": "dft", "known_error": "In our tests on 21 metals, its reflectance near 633 nm missed the measured one by 4 percentage points in the median, but by 19 to 28 in copper, TiN and AuAl₂, and in an earlier test by 38 in VN."}, "notes": ["The spectrum is that of independent particles, without local fields or spin–orbit coupling. The free electrons' damping isn't calculated, but taken as 0.1 eV. The transitions between bands are smeared by 0.1 eV, and their lifetimes, which would smooth peaks and dips, are left out.", "A reflectance is a flat surface's at normal incidence, and the colour is that of its mirror reflection in daylight. They and ε are means over polarisations. The film is free-standing and has that mean ε, and the sunlight is AM1.5G. The sphere is far smaller than the wavelength, and a value for a range is a mean over photon energy. The dip is the lowest clear local minimum from 390 to 750 nm, and its place is only rough.", "The lowest plasmon is taken as the first energy at which ε₁ rises through zero with an ε₂ under 2, or under 5 if that zero is sharp. The strongest peak of energy loss can lie far higher. Over 8 eV ε₁ often grazes zero, so the plasmon can be many eV wide, and another zero could have counted. Its energy hasn't been tested against measurement."], "structure": {"cell": {"a": 4.007, "c": 8.039}, "sites": [["Y", "1a", 0, 0, 0], ["Ta", "1b", 0, 0, 0.5], ["Pd", "1c", 0.5, 0.5, 0], ["Pd", "1d", 0.5, 0.5, 0.5], ["Pd", "4i", 0, 0.5, 0.2664]], "relaxed_in": "r²SCAN", "starting_structure": "a calculated one from the Alexandria database"}, "values": {"unscreened_plasma_energy_of_free_electrons_eV": 2.22, "least_unscreened_plasma_energy_over_polarisations_eV": 2.03, "polarisation_of_plasmon_and_onset": "across c", "lowest_plasmon_eV": 9.23, "interband_onset_eV": null, "reflectance_percent": {"450 nm": 59, "550 nm": 62, "633 nm": 59, "650 nm": 59}, "permittivity_at_633_nm": {"ε1": 22, "ε2": 37}, "dip_in_reflectance": {"wavelength_nm": 410, "reflectance_percent": 54}, "interband_ε2": {"0.5 eV": 18, "0.75 eV": 20, "1 eV": 18, "1.25 eV": 18, "1.5 eV": 21, "2 eV": 38, "3 eV": 21, "5 eV": 8.9}, "colour_CIELAB": {"L*": 83, "a*": -3, "b*": 3, "C*": 4}, "sunlight_absorbed_by_an_opaque_piece_percent": 44, "daylight_through_a_10_nm_film_percent": 10, "width_of_hyperbolic_range_eV": 0.0, "absorption_of_a_small_sphere_in_water_um2_per_um3": {"400 to 700 nm": 8.5, "700 to 1350 nm": 2.1}, "mean_interband_ε2_from_800_to_2500_nm": 19}, "ground_state": {"method": "r²SCAN", "program": "dft", "energy_above_hull_meV_per_atom": 18, "magnetic_order": "none"}, "notes_on_the_results": {"notes": ["The free electrons' plasma energy is 2.22 eV (2.3 across c and 2.0 along c). The plasmon is given for light polarised across c, where the crystal conducts best. That polarisation's ε₁ first rises through zero at 0.34 eV, but with an ε₂ of 30 that is too damped to count as a plasmon. The lowest zero that is sharp, or has little loss, is the plasmon at 9.23 eV.", "Up to 8 eV, the mean ε₂ of the transitions between bands has a local peak of 42 at 2.2 eV. For light polarised across c, the ε₂ of the transitions between bands is already over 1 at 0.3 eV, the lowest energy that is looked at, so no onset is given. A clear window, in which it stays under 1 just above the plasmon, is looked for only where the plasmon lies under 5 eV.", "The absorption of a small sphere of it in water has no strong, clear peak between 0.5 and 5 eV, but rises to 57 μm² per μm³ by 5 eV. The sphere's plasmon needs ε₁ near −3.5 and a small ε₂.", "From 2.35 eV to 3.27 eV, ε₁ is negative for one polarisation and positive for another. But to count as hyperbolic it has to be larger in size than ε₂ in both, and no such range is 0.05 eV wide. Within that stretch it comes nearest at 2.89 eV, where ε is −3.1 + 20i across c and 3.4 + 22i along c."]}, "run_times": {"this_property": ["r²SCAN single point with independent-particle optics (8 atoms, 486 k-points, 147 bands, k·p interpolation between the k-points): 2.1 min on 4 vCPUs (AMD EPYC)."]}}